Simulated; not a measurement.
{"property": "XPS core-level shifts at a defect", "host": "β-Si₃N₄", "formula": "Si3N4", "space_group": "P6_3/m", "defect": "an interstitial H", "symbol": "H_i(-1)", "charge": -1, "series": ["Core-level shifts of the host's atoms around an interstitial guest in β-Si₃N₄"], "method": "Every value is calculated by DFT, and not measured, in the plane-wave PAW program VASP 6.6.1. The cell has 168 sites, on a lattice from r²SCAN in our DFT code, with one mean-value k-point, a cutoff of 410 eV and the PAW files H, N and Si_GW. The start is the lowest state of this charge in an earlier search of many sites, shapes and spins, in r²SCAN and HSE06. Its relaxation is in the meta-GGA r²SCAN, as a closed shell. That state's bonds, charges and core levels are used to choose at most three atoms, within 5.5 Å of the defect. On that structure, r²SCAN, the screened hybrid HSE06 and the GGA PBEsol give each one's binding energy as the difference of two total energies (ΔSCF), without and with a whole core hole. Its electron leaves the cell, the valence electrons relax, and the atoms and the other core electrons are held. The hole has no spin, and there is no spin–orbit coupling. Such an energy holds a constant of the PAW file, so only its shift is given, from a reference in the same supercell. Our own code aligns each cell with the perfect one by its far atoms' core levels, and takes out the potential of a charged defect's images, as Kumagai and Oba's point charges (Phys. Rev. B 89, 195205) in the crystal's calculated static permittivity. Bader charges are from critic2, with the smooth valence density summed in the whole density's basins, so they can differ from all-electron ones. The warm-ups start from neutral atoms' density, which in a charged cell draws a harmless warning from VASP's mixer (BRMIX).", "definitions": "A positive shift is to a higher binding energy. It's that between two peaks of one sample, with one Fermi level, in the limit of few defects. A defect that moves the Fermi level also moves all the peaks together, which isn't counted. A charged defect's own potential is counted, with no screening by free carriers or by a nearby defect of the other sign. The initial-state part is from the Kohn–Sham core level in the ground state, and the screening part is the rest, which is negative where the electrons screen the hole better than at the reference. The final state is the one that an SCF with a closed shell reached, and there are no satellites, widths or intensities. Few atoms lie beside a dilute defect, so a shift doesn't show that its peak could be seen. A small v is a vacancy.", "lab_check": "This method missed its lab check, whose mark was a mean miss of 25%. On 36 shifts of a host's atom with one or two known bonds changed, r²SCAN's mean miss was 0.63 eV, or 56% of the measured shifts' mean size (59% in HSE06 and 52% in PBEsol). Of the 34 that were measured at 0.3 eV or more, it gave 33 the right sign and 1 almost no shift, but it gave the smaller shift of Si–H in silicon the wrong sign. All are lines of O, C, Si, Ge or As, so no metal's line was checked, and none was measured at a lone defect in a bulk crystal. They are of the same bond at a surface, at an interface or in a film, where its strain, screening and charge differ. Our shift was too large in 13 of the 14 where our defect was charged (mostly O–H), and too small in 15 of the 22 where it was neutral. On 6 shifts between two forms of a guest, mostly in heavily doped or implanted samples, r²SCAN's mean miss was 2.55 eV (89%), with every sign right. Most of that miss is from two shifts in SiO₂ between forms of opposite charge, which it made about 2.5 times too large.", "known_error": "In our tests in r²SCAN, a cell about twice as large moved 35 shifts at 16 charged defects by a mean 0.02 eV (1.5% of their mean size) and at most 0.08, and 12 shifts at 6 neutral ones by a mean 0.04 eV (6%) and at most 0.15, at a deep defect in silicon. A cutoff of 600 eV with harder PAW files for the light elements moved 20 shifts by a mean 0.01 eV (0.7%). Like atoms' core levels in the perfect cells differ by up to 0.04 eV, and mostly by under 0.01, so a shift of under 0.1 eV means little. Searching 61 defects again, with three times the random moves, found a lower state at 7 of their 183 stable charges (4%).", "notes": ["H has no core level.", "In our tests on a few gas molecules, the frozen core of this PAW file for Si made Si 2p shifts about 10% larger than all-electron ΔSCF's in PySCF with bonds to F or Cl, and about 20% with bonds to O."], "lines": [{"line": "Si 2p", "atom": "Si3", "which": "the Si whose bonds the defect changes most, or one of several such, which is on or near a site of its own, 1.6 Å from the nearest part of the defect", "neighbours_in_r²SCAN": "1 H at 1.59 Å and 4 N at 1.74 to 1.85 Å", "Bader_charge_in_r²SCAN_e": 3.08, "against": "the line of Si in the perfect crystal", "shift_eV": {"r²SCAN": -1.05, "HSE06": -1.05, "PBEsol": -1.04}, "agreement_between_methods": "The three methods agree on the sign. They span 0.01 eV, or 1% of their mean size.", "parts_in_r²SCAN_eV": {"initial_state": -0.89, "screening": -0.16}, "alignment_and_images_included_in_r²SCAN_eV": -0.4, "reference_sites_in_r²SCAN": [{"neighbours": "4 N at 1.73 to 1.74 Å", "Bader_charge_e": 3.08}]}, {"line": "N 1s", "atom": "N6", "which": "of the N at and around the defect, the one with the largest initial-state shift, which is on or near a site of its own, 2.1 Å from the nearest part of the defect", "neighbours_in_r²SCAN": "3 Si at 1.68 to 1.74 Å", "Bader_charge_in_r²SCAN_e": -2.31, "against": "the line of N on the same kind of site in the perfect crystal", "shift_eV": {"r²SCAN": -1.23, "HSE06": -1.24, "PBEsol": -1.18}, "shift_from_the_mean_line_of_all_its_sites_eV": {"r²SCAN": -1.13, "HSE06": -1.13, "PBEsol": -1.08}, "agreement_between_methods": "The three methods agree on the sign. They span 0.06 eV, or 5% of their mean size.", "parts_in_r²SCAN_eV": {"initial_state": -1.17, "screening": -0.06}, "alignment_and_images_included_in_r²SCAN_eV": -0.4, "reference_sites_in_r²SCAN": [{"is_this_atom's": true, "share": 0.75, "neighbours": "3 Si at 1.73 to 1.74 Å", "Bader_charge_e": -2.31, "shift_from_the_mean_eV": 0.1}, {"share": 0.25, "neighbours": "3 Si at 1.73 Å", "Bader_charge_e": -2.31, "shift_from_the_mean_eV": -0.3}]}], "structure_in_r²SCAN": {"shape": "One H lies between the sites, with 2 Si at 1.59 Å.", "largest_force_eV_per_Å": 0.03, "triplet_above_the_closed_shell_at_this_structure_and_k_point_eV": 5.07, "nearest_and_most_shifted_atoms": {"columns": "atom, x, y and z (Å from the defect's middle), Bader charge (e), and initial-state shift (eV; N 1s and Si 2p) from its own site in the perfect crystal, or for one of the defect's own atoms from its reference", "rows": ["H1 0.000 0.000 0.000 -0.76 –", "Si2 0.814 0.454 -1.289 +3.08 -0.89", "Si3 0.815 0.453 1.289 +3.08 -0.89", "N4 -0.712 1.292 1.492 -2.30 -0.89", "N5 -0.713 1.292 -1.494 -2.30 -0.89", "N6 1.843 1.016 0.000 -2.31 -1.17", "N7 0.697 -1.293 -1.526 -2.30 -0.72", "N8 0.698 -1.293 1.528 -2.30 -0.72", "Si9 -1.526 1.654 -0.001 +3.08 -0.58", "N10 -1.744 -1.499 0.003 -2.30 -0.38", "Si11 -0.895 -1.937 -1.457 +3.08 -0.47", "Si12 -0.894 -1.938 1.462 +3.08 -0.47", "N13 -3.117 0.957 -0.002 -2.32 -0.42", "Si14 -3.313 -0.759 0.000 +3.08 -0.36", "Si15 2.079 -2.289 -1.459 +3.08 -0.52", "Si16 2.080 -2.289 1.462 +3.08 -0.52", "N17 1.669 0.966 2.844 -2.30 -0.77", "N18 1.668 0.969 -2.843 -2.30 -0.77", "Si19 3.190 2.027 0.000 +3.09 -0.84"]}, "primitive_cell_Å": ["0.0000 0.0000 -2.9061", "3.8027 -6.5865 0.0000", "-7.6055 0.0000 0.0000"], "supercell_matrix": [[0, 2, 1], [0, 1, -1], [-4, -1, 0]], "nearest_image_Å": 13.2}, "run_times": ["r²SCAN relaxation in VASP, with core levels and a triplet's single point (169 atoms): 767 s on 16 vCPUs (Intel Xeon).", "r²SCAN relaxation of the perfect cell in VASP, with core levels and Bader charges (168 atoms): 447 s on 16 vCPUs (AMD EPYC).", "r²SCAN single point in VASP, and its Bader charges in critic2, 2 runs (168 to 169 atoms): 240 to 265 s each on 16 vCPUs (AMD EPYC).", "r²SCAN single points without a core hole and with each, in VASP, from a semilocal warm-up, 3 runs (168 to 169 atoms): 382 to 740 s each on 16 vCPUs (AMD EPYC, Intel Xeon).", "HSE06 single point without a core hole, in VASP, from a semilocal warm-up, 2 runs (168 to 169 atoms): 684 to 1,160 s each on 16 vCPUs (AMD EPYC, Intel Xeon).", "HSE06 single point with a core hole, in VASP, from a semilocal warm-up, 5 runs (168 to 169 atoms): 758 to 991 s each on 16 vCPUs (AMD EPYC, Intel Xeon).", "PBEsol single points without a core hole and with each, in VASP, from a semilocal warm-up, 3 runs (168 to 169 atoms): 148 to 494 s each on 16 vCPUs (AMD EPYC, Intel Xeon).", "PBEsol single point without a core hole, in VASP, from a semilocal warm-up (168 atoms): 168 s on 16 vCPUs (AMD EPYC)."]}